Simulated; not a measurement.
{"formula": "GdTe", "space_group": "Fm-3m", "property": "magnetic moments under pressure", "method": {"name": "r²SCAN+rVV10, from cells of slightly less and more volume with the shape and atoms relaxed, at 0 K", "program": "dft", "known_error": "In our tests of r²SCAN on three strongly magnetic metals, the net moment's fall with pressure was within 12% of the measured one in two of them, but three times too small in YFe₂, and in 29 crystals whose d ln m/d ln V was 1 or more, another meta-GGA found no magnetic order in half, and typically differed by a factor of two in the rest."}, "notes": ["The values leave out spin–orbit coupling.", "The remaining notes are on the crystal's structure and ground state.", "A real form can lie above another if it is made at high pressure or temperature. DFT can also misrank two forms, as r²SCAN puts rutile above anatase, and hcp Co above bcc."], "caution": "The crystal's structure or ground state is in some doubt; see the notes after the results.", "values": {"log_moment_slope_with_log_volume": 0.05, "hydrostatic_bulk_modulus_GPa": 65.0}, "structure": {"cell": {"a": 6.193}, "sites": [["Gd", "4a", 0, 0, 0], ["Te", "4b", 0.5, 0.5, 0.5]], "relaxed_in": "r²SCAN+rVV10", "starting_structure": "a calculated one from the Materials Project"}, "ground_state": {"method": "r²SCAN+rVV10", "program": "dft", "energy_above_hull_meV_per_atom": 40, "magnetic_order": "antiferromagnetic"}, "notes_on_the_results": {"notes": ["With 2% less and more volume (steps of 0.02 in ln V), and the shape and atoms relaxed, in the same magnetic order, the pressure changes by +1.36 and −1.24 GPa, which is a bulk modulus of 65.0 GPa.", "The integral of the spin density's size, which is 3.73 μB per atom, changes by −0.11% when squeezed and by +0.11% when stretched, so d ln m/d ln V is 0.05.", "The remaining notes are on the crystal's structure and ground state.", "The crystal lies 40 meV per atom above another structure of this formula, one from the Materials Project in space group P-6m2.", "In its magnetic order, a distortion strains the crystal by up to 0.3%, which is averaged out in the structure that is given.", "r²SCAN+rVV10 can choose the wrong magnetic order in a metal."]}, "run_times": {"this_property": ["r²SCAN+rVV10 relaxation in a fixed cell, 7 runs (4 atoms, 2,048 k-points, spin-polarised, 1 step): 12 to 15 s each on 16 vCPUs (AMD EPYC), summing to 96 s."]}}